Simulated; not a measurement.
{"property": "binding energies and charge levels of a defect pair", "host": "fluorite CaF₂", "formula": "CaF2", "space_group": "Fm-3m", "defect": "Y on a site of Ca next to a vacancy of F", "symbol": "Y_Ca–v_F", "method": "The defects' values and the gaps are calculated by DFT, and not measured. The main ones are the hybrid HSE06's, with PBE0's and r²SCAN's beside them where those were obtained. The program is the DFT code, a plane-wave PAW code, at 420 eV, with one mean-value k-point in each supercell. In every functional the cell is held at r²SCAN's lattice, and the host's sites and the distances between them are r²SCAN's. At each charge r²SCAN relaxed many starts in the small cell (sites, bonds made or broken, spins and random moves), and the best of those in the main cell. HSE06 then relaxed the best few at the charges that might be stable, with further starts where a carrier might settle on one atom. PBE0, whose gap is wider, relaxed HSE06's lowest states again. Charged cells have Kumagai and Oba's correction (Phys. Rev. B 89, 195205), by our own code, with the static permittivity. Band edges are the perfect crystal's in the same functional, a hybrid's from a coarse mesh plus r²SCAN's change to a fine one, and they aren't shifted to the measured gap. As a check of the size, r²SCAN's lowest structures were relaxed again in the large cell. There is no spin–orbit coupling, dispersion term or vibrational energy. Each run's spin is collinear and fixed. Open shells with no net spin were tried only on dangling bonds in a covalent crystal, or where some moments had turned over by themselves. Holes on separate anions were mostly tried only with parallel spins, so their net spin is undecided.", "known_error": "Against 60 measured levels of pairs, most of them in Si and none a deep one in an oxide, this method's HSE06 missed by 0.09 eV on average and by at most 0.42, so close levels or spins may be in the wrong order, and 14 of the 60 came out metastable or at or beyond a band's edge. Against 18 measured binding energies HSE06 missed by 0.21 eV on average and by at most 0.74, nearly always binding too strongly. Other functionals' values weren't checked against measurements. Levels in wide-gap oxides and nitrides are probably less sure, since they move with the share of exact exchange. The large cell moved about 95% of r²SCAN's levels and bindings by 0.09 eV or less, though it tends to move a layered host's further. Searching 61 defects again, with three times the random moves, found a lower state in HSE06 for 5 of them, by 0.2 to 0.5 eV, and at 7 of 183 stable charges.", "definitions": "The two parts are nearest neighbours of their kinds of site, and an interstitial lies beside its partner or on an atom beside it. A binding energy is the separate parts' energy less the pair's, so it's positive where they attract. At a fixed charge the parts share it in the cheapest way that their counted states allow, which may leave a hole (h⁺) or an electron (e⁻) to the crystal. At a given Fermi level each has its own stable charge, and electrons come and go at that level. A neutral defect is the lowest of its neutral state and its charged ones with their carriers given to the crystal, at the band's edge or self-trapped. Each charge has the lowest sites, shape and spin that were found for it, so a level may join states on unlike sites. Levels are thermodynamic. Stable charges, structures and unlabelled values are HSE06's. A level at or just beyond an edge is of a localised state, and may lie inside the real gap, above all where HSE06's is too narrow. Another functional's values are for the same charges, from its own valence band, and may lie outside its own gap. They're left out where no such state was obtained in it, or its lowest isn't counted. A state isn't counted if a carrier has over 30% of its weight spread on the far half of the atoms, so shallow, hydrogen-like levels are missing, and such a donor or acceptor shows as charged across the gap. Nor is one in which the host breaks down at an extreme charge, by joining its anions with more holes than the parts bring or by further atoms leaving their sites, though most that have a milder charge's shape do count, as do most pairs with v_O at +2. Such states weren't searched in full. A state's energy is its cell's less the perfect cell's, with its electrons exchanged at the valence band's top and no reservoir for its atoms. Its nearest atoms are in Å from its middle. An atom's moment is the spin in its share of the cell, which can be a neighbour's dangling bond's. A small v is a vacancy.", "notes_with_values_in_HSE06_unless_they_name_another_method": ["Some of these results are doubtful; see the notes after them."], "band_gap_eV": {"HSE06": 9.45, "PBE0": 10.22, "r2SCAN": 8.03}, "binding_energies": {"at_fixed_charge": [{"reaction": "Y_Ca(+1) + v_F(+1) → Y_Ca–v_F(+2)", "binding_eV": {"HSE06": -0.62, "PBE0": -0.63, "r2SCAN": -0.65, "r2SCAN_in_the_large_cell": -0.63}}, {"reaction": "Y_Ca(+1) + v_F(0) → Y_Ca–v_F(+1)", "binding_eV": {"HSE06": 0.05, "PBE0": 0.05, "r2SCAN": 0.05, "r2SCAN_in_the_large_cell": 0.05}}, {"reaction": "Y_Ca(+1) + v_F(-1) → Y_Ca–v_F(0)", "binding_eV": {"HSE06": 0.94, "PBE0": 0.94, "r2SCAN": 0.95, "r2SCAN_in_the_large_cell": 0.95}}, {"reaction": "Y_Ca(0) + v_F(-1) → Y_Ca–v_F(-1)", "binding_eV": {"HSE06": 0.68, "PBE0": 0.67, "r2SCAN": 0.69, "r2SCAN_in_the_large_cell": 0.69}}], "by_fermi_level_in_HSE06": [{"fermi_level": "the host's own trapped hole's", "reaction": "Y_Ca(+1) + v_F(+1) → Y_Ca–v_F(+2)", "binding_eV": {"HSE06": -0.62}}, {"fermi_level": "mid-gap", "reaction": "Y_Ca(+1) + v_F(+1) → Y_Ca–v_F(+2)", "binding_eV": {"HSE06": -0.62}}, {"fermi_level": "the conduction band's bottom", "reaction": "Y_Ca(-1) + v_F(-1) → Y_Ca–v_F(-1) + e⁻", "binding_eV": {"HSE06": -0.04}}], "between_neutral_defects_in_HSE06": {"binding_eV": {"HSE06": 1.27}, "with_their_carriers_in_the_crystal": []}, "further_apart_in_r2SCAN": {"charge": 2, "about": "Some pairings beyond nearest neighbours, on the nearest pair's kinds of site, each relaxed once at its spin, with no search. A negative energy means that it's bound more strongly.", "pairings": [{"sites_apart_Å": 4.51, "energy_above_the_nearest_pair_eV": {"r2SCAN": -0.2}}]}}, "stable_charges_in_HSE06": [2, 1, 0, -1], "charge_transition_levels": [{"transition": "(+2/+1)", "above_valence_band_eV": {"HSE06": 6.99, "PBE0": 7.38, "r2SCAN": 5.76, "r2SCAN_in_the_large_cell": 5.78}, "below_conduction_band_in_HSE06_eV": 2.46}, {"transition": "(+1/0)", "above_valence_band_eV": {"HSE06": 7.67, "PBE0": 8.07, "r2SCAN": 6.59, "r2SCAN_in_the_large_cell": 6.6}, "below_conduction_band_in_HSE06_eV": 1.79}, {"transition": "(0/-1)", "above_valence_band_eV": {"HSE06": 9.14, "PBE0": 9.55, "r2SCAN": 7.91, "r2SCAN_in_the_large_cell": 7.92}, "below_conduction_band_in_HSE06_eV": 0.31}], "levels_at_or_just_beyond_an_edge_in_HSE06": [{"transition": "(-1/-2)", "above_valence_band_eV": {"HSE06": 9.57, "PBE0": 9.98, "r2SCAN": 8.39, "r2SCAN_in_the_large_cell": 8.39}, "below_conduction_band_in_HSE06_eV": -0.11, "below_conduction_band_in_PBE0_eV": 0.24}], "parts_alone": {"Y_Ca": {"stable_charges_in_HSE06": [1, -1], "charge_transition_levels": [{"transition": "(+1/-1)", "above_valence_band_eV": {"HSE06": 8.8, "PBE0": 9.2, "r2SCAN": 7.65, "r2SCAN_in_the_large_cell": 7.65}, "below_conduction_band_in_HSE06_eV": 0.65}], "levels_of_metastable_charges_between": [{"transition": "(+1/0)", "above_valence_band_eV": {"HSE06": 8.88, "PBE0": 9.28, "r2SCAN": 7.65, "r2SCAN_in_the_large_cell": 7.66}, "below_conduction_band_in_HSE06_eV": 0.57}, {"transition": "(0/-1)", "above_valence_band_eV": {"HSE06": 8.73, "PBE0": 9.12, "r2SCAN": 7.64, "r2SCAN_in_the_large_cell": 7.64}, "below_conduction_band_in_HSE06_eV": 0.72}]}, "v_F": {"stable_charges_in_HSE06": [1, 0, -1], "charge_transition_levels": [{"transition": "(+1/0)", "above_valence_band_eV": {"HSE06": 7.66, "PBE0": 8.06, "r2SCAN": 6.46, "r2SCAN_in_the_large_cell": 6.45}, "below_conduction_band_in_HSE06_eV": 1.79}, {"transition": "(0/-1)", "above_valence_band_eV": {"HSE06": 8.55, "PBE0": 8.96, "r2SCAN": 7.5, "r2SCAN_in_the_large_cell": 7.5}, "below_conduction_band_in_HSE06_eV": 0.9}]}}, "states": [{"method": "HSE06", "charge": 2, "stable_for_fermi_levels_eV": [0.0, 6.99], "net_spin_μB": 0, "structure": "One Y lies on an 8-fold site of Ca, with 7 F at 2.18 to 2.23 Å. A 4-fold site of F is empty, 2.55 Å from the Y.", "energy_eV": {"HSE06": -1235.111}, "of_which_Kumagai_Oba_correction_eV": 0.923, "nearest_atoms": ["Y -0.73 0.73 -0.74", "F -1.99 1.99 -1.99", "F 0.71 -0.69 -1.57", "F 0.69 1.58 0.72", "F -1.58 -0.72 0.68", "F -1.97 1.95 0.66", "F 0.66 1.97 -1.95", "F -1.95 -0.66 -1.98", "F 0.75 -3.21 0.74", "F 3.21 -0.74 0.76", "F 0.74 -0.74 3.23", "Ca 2.22 -2.21 -0.70", "Ca -0.70 -2.22 2.22", "Ca 2.22 0.71 2.23"]}, {"method": "HSE06", "charge": 1, "stable_for_fermi_levels_eV": [6.99, 7.67], "net_spin_μB": 1, "structure": "One Y lies on an 8-fold site of Ca, with 7 F at 2.26 to 2.31 Å. A 4-fold site of F is empty, 2.35 Å from the Y. Its largest moments, in μB, are 0.23 on Y, 0.11 on Ca, 0.11 on Ca and 0.11 on Ca.", "energy_eV": {"HSE06": -1228.123}, "of_which_Kumagai_Oba_correction_eV": 0.244, "nearest_atoms": ["Y -0.68 0.68 0.68", "F 0.63 -0.63 1.97", "F 0.64 1.97 -0.63", "F -1.96 -0.64 -0.64", "F -1.99 -0.63 1.99", "F 0.62 2.00 1.99", "F -1.99 1.99 -0.63", "F -2.01 2.01 2.01", "Ca 2.08 -2.08 0.70", "Ca 2.08 0.70 -2.08", "Ca -0.71 -2.08 -2.08", "F 0.68 -0.68 -3.33", "F 0.68 -3.33 -0.69", "F 3.33 -0.68 -0.68"]}, {"method": "HSE06", "charge": 0, "stable_for_fermi_levels_eV": [7.67, 9.14], "net_spin_μB": 0, "structure": "One Y lies on an 8-fold site of Ca, with 7 F at 2.29 to 2.51 Å. A 4-fold site of F is empty, 2.22 Å from the Y.", "energy_eV": {"HSE06": -1220.457}, "of_which_Kumagai_Oba_correction_eV": 0, "nearest_atoms": ["Y 0.64 -0.64 0.64", "F -0.59 0.59 2.13", "F 2.13 0.59 -0.59", "F -0.59 -2.13 -0.59", "Ca -1.98 1.98 0.67", "Ca 0.67 1.98 -1.98", "Ca -1.98 -0.67 -1.98", "F 2.03 -2.03 -0.60", "F 2.03 0.60 2.02", "F -0.60 -2.03 2.02", "F 2.09 -2.09 2.09", "F -0.65 3.42 -0.65", "F -3.42 0.65 -0.65", "F -0.65 0.65 -3.43"]}, {"method": "HSE06", "charge": -1, "stable_for_fermi_levels_eV": [9.14, 9.45], "net_spin_μB": 1, "structure": "One Y lies on an 8-fold site of Ca, with 7 F at 2.33 to 2.64 Å. A 4-fold site of F is empty, 2.11 Å from the Y. Its largest moments, in μB, are 0.41 on Y, 0.14 on Ca and 0.10 on F.", "energy_eV": {"HSE06": -1211.314}, "of_which_Kumagai_Oba_correction_eV": 0.206, "nearest_atoms": ["Y 0.63 -0.60 0.60", "Ca 0.68 1.86 -1.87", "Ca -1.91 -0.72 -1.93", "Ca -1.92 1.93 0.73", "F 2.28 0.57 -0.56", "F -0.64 -2.25 -0.54", "F -0.64 0.54 2.25", "F 2.09 0.57 2.11", "F 2.09 -2.12 -0.56", "F -0.61 -2.09 2.09", "F 2.11 -2.14 2.14", "F -3.41 0.61 -0.60", "F -0.66 3.42 -0.62", "F -0.66 0.63 -3.43"], "next_state_found": {"method": "HSE06", "higher_by_eV": {"HSE06": 0.39}, "net_spin_μB": 1, "structure": "One F lies between the sites, with 5 Ca at 2.36 to 2.87 Å and 7 F at 2.46 to 2.77 Å. One Y lies on an 8-fold site of Ca, with 6 F at 2.29 to 2.41 Å. A 4-fold site of F is empty, 2.01 Å from the F and 2.31 Å from the Y. A 4-fold site of F is empty, 4.21 Å from the F and 2.32 Å from the Y. The two empty sites are 2.72 Å apart. Those two atoms are 4.32 Å apart. Its largest moments, in μB, are 0.24 on Y, 0.11 on Ca, 0.11 on Ca, 0.11 on Ca and 0.11 on Ca."}}, {"method": "HSE06", "charge": -2, "stable_for_fermi_levels_eV": null, "net_spin_μB": 2, "structure": "One Y lies 0.34 Å from an 8-fold site of Ca, with 7 F at 2.40 to 2.77 Å. A 4-fold site of F is empty, 2.01 Å from the Y. Its largest moments, in μB, are 0.72 on Y, 0.12 on F, 0.12 on F, 0.12 on F, 0.11 on Ca and 0.11 on Ca.", "energy_eV": {"HSE06": -1201.748}, "of_which_Kumagai_Oba_correction_eV": 0.849}, {"method": "HSE06", "charge": -3, "stable_for_fermi_levels_eV": null, "net_spin_μB": 1, "structure": "One Y lies 0.33 Å from an 8-fold site of Ca, with 7 F at 2.40 to 2.78 Å. A 4-fold site of F is empty, 2.03 Å from the Y. Its largest moments, in μB, are 0.59 on Y, 0.11 on F, 0.11 on F and 0.11 on F.", "energy_eV": {"HSE06": -1191.218}, "of_which_Kumagai_Oba_correction_eV": 1.872}], "search": {"charges_tried": [-4, -3, -2, -1, 0, 1, 2], "r2SCAN_relaxations_in_the_small_cell": 316, "r2SCAN_relaxations_in_the_main_cell": 37, "HSE06_relaxations": 11}, "host_crystal": {"lattice": "relaxed in r²SCAN", "primitive_cell_Å": ["2.7193 -2.7193 0.0000", "-2.7193 0.0000 -2.7193", "2.7193 2.7193 0.0000"], "atoms_Å": ["Ca 0.0000 0.0000 0.0000", "F 1.3596 -1.3596 -1.3596", "F 1.3596 1.3596 -1.3596"], "static_permittivity_in_r2SCAN_xx_yy_zz": [7.2, 7.2, 7.2], "supercells": {"small": {"atoms": 72, "nearest_image_Å": 10.2}, "main": {"atoms": 120, "nearest_image_Å": 12.8, "matrix": [[-4, -3, -1], [-2, 2, 1], [-2, -3, -4]], "k_point": [0.23, -0.23, 0.25]}, "large": {"atoms": 240, "nearest_image_Å": 16.3}}}, "notes_on_the_results": {"notes_with_values_in_HSE06_unless_they_name_another_method": ["Y_Ca(-1) has more of the host's atoms off their sites than at +1, so its further carriers may be held by the rearranged host as much as by the defect.", "In HSE06 the host traps a hole by itself, 0.40 eV from the band's edge, so a further one that a defect holds no more than 0.05 eV deeper isn't counted."]}, "run_times": ["search of many r²SCAN relaxations, four at a time, in the small cell, 11 runs (71 to 72 atoms): 563 to 1,535 s each on 16 vCPUs (AMD EPYC).", "r²SCAN relaxation, in the main cell, 39 runs: 36 to 242 s each on 8 vCPUs (AMD EPYC, Intel Xeon).", "HSE06 band edges, in the primitive cell (3 atoms): 7 s on 32 vCPUs (AMD EPYC).", "r²SCAN band edges, in the primitive cell, 2 runs (3 atoms): 5 to 17 s each on 32 vCPUs (AMD EPYC).", "HSE06 relaxation, in the main cell, 12 runs: 5 to 12 s each on one H100.", "r²SCAN relaxation, in the large cell, 6 runs: 4 to 9 s each on one H100.", "PBE0 relaxation, in the main cell, 6 runs: 5 to 7 s each on one H100.", "PBE0 band edges, in the primitive cell (3 atoms): 6 s on 32 vCPUs (AMD EPYC)."]}